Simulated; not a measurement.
{"reaction": "Fe(OAc)2 → Fe(OAc) + OAc", "what": "Loss of OAc from bis(acetato)iron as a radical, in the gas", "ligands": {"OAc": "acetato"}, "about": "Each species is calculated as one uncharged molecule in vacuum, in its lowest form found, whatever its form in a real solid, liquid or vapour. Molecules are chosen to fill series, and some have never been made.", "series": ["Loss of OAc from M(OAc)2 as a radical, in the gas", "Loss of X from FeX2 as a radical, in the gas"], "method": {"program": "The DFT code, in Gaussian basis sets, with all electrons and scalar relativity (X2C).", "structures": "Shapes, conformers and spins were searched with the learned potential OrbMol-v2. The lowest few of each spin were then relaxed in PBE0-D3(BJ), which also gave the harmonic vibrations. That used x2c-TZVPPall on C and H, and the energies' basis on other atoms.", "energies": "Single points on those structures, each with a search for lower electronic states, in x2c-TZVPPall (quadruple zeta from K on) with added diffuse functions, and with no counterpoise correction. Open shells are unrestricted, and so is a singlet where that lowers it. Each species has the spin that is lowest in ωB97M-V, which is the main method. ωB97M(2) is a double hybrid. Its second-order term can fail badly for a partly filled d shell, above all in the first row.", "CCSD(T)": "On restricted Hartree–Fock orbitals, in x2c-TZVPPall, plus MP2's change on going to x2c-QZVPPall with added diffuse functions. Hf to Hg instead have cc-pwCVTZ-PP and cc-pwCVQZ-PP, with core potentials. The valence is correlated, with any shells just under it, and the rest is frozen. It isn't extrapolated to a complete basis. Where CCSD(T)'s reference wasn't Hartree–Fock's lowest determinant, both runs of MP2 kept that reference, by maximum overlap. ", "thermal_terms": "An ideal gas at 1 bar, of rigid rotors with PBE0-D3(BJ)'s unscaled harmonic vibrations. The entropy of modes under about 100 cm⁻¹ is damped by Grimme's formula. Only one conformer counts, so entropies and free energies of floppy molecules are rough. All the methods share these terms, and the spin–orbit shift.", "charges_and_bond_orders": "Intrinsic charges and spin populations come from the DFT code's own form of intrinsic atomic orbitals, and bond orders are Wiberg–Mayer indices in similar orbitals.", "spin_orbit_coupling": "Only degenerate radicals' first-order lowering is counted, from their PBE0 orbitals, or for a free atom from the DFT code's built-in PBE atom."}, "check_against_measurements": "This reaction counts as unchecked, as the check had too few cases like it. On 30 measured transition metals' bond enthalpies (nearly all to F, Cl or methyl, and none of them to Zr or Hf), ωB97M-V is off by a mean of 18 kJ/mol (4.8%), and passes the marks that were set beforehand.", "check_of_the_search": "Of 139 random reactions that were searched again, with 2.5 times the effort and other random starts, 0 of 263 species and 2 of 32 saddles came out over 4 kJ/mol lower. The largest fall in a barrier was 41 kJ/mol (13%). The reaction enthalpies moved by a mean of 0.1 kJ/mol (0.04%). That leaves out 1 whose repeat hadn't ended.", "doubts": ["Some of these results are doubtful; see the notes after them."], "products_less_reactants": {"enthalpy_at_298_K_kJ_per_mol": {"ωB97M-V": 493.5, "PBE0-D3(BJ)": 454.8, "r²SCAN-D4": 437.4, "ωB97M(2)": 476.8, "CCSD(T)": 485.0}, "agreement": "The 5 values agree on its sign. They span 56 kJ/mol, or 11% of ωB97M-V's.", "its_parts_kJ_per_mol": {"ωB97M-V electronic energy": 503.8, "spin–orbit shift": 0.0, "PBE0-D3(BJ) zero-point energy": -10.1, "heating to 298 K": -0.2}, "PBE0-D3(BJ)_entropy_at_298_K_J_per_mol_K": 179, "ωB97M-V_Gibbs_energy_at_1_bar_kJ_per_mol": {"298 K": 440, "500 K": 402, "700 K": 364}, "D3(BJ)_dispersion's_part_of_PBE0's_value_kJ_per_mol": 6.1}, "the_broken_bond_in_PBE0-D3(BJ)": {"ligand": "OAc", "binds": "by 2 of its 2 possible donor atoms", "distances_Å": {"Fe–O": [2.051, 2.052]}, "sum_of_those_bonds'_orders": 0.55, "ligand's_intrinsic_charge_e": -0.68, "ligand's_Bader_charge_e": -0.72, "electronic_energy_to_part_the_unrelaxed_fragments_kJ_per_mol": 474, "their_relaxation_afterwards_kJ_per_mol": {"the rest": 0, "the ligand": -10}}, "ceilings_on_the_rate": {"method": "A rough ceiling, as no path was searched: the equilibrium constant, times the rate at which the two products would rejoin if every collision of hard spheres 5 Å across did so, and at most kT/h. A barrier to rejoining, a change of spin or the need to line up makes the real rate lower, perhaps by powers of ten. It's the forward rate alone, in the high-pressure limit, so a small molecule at a reactor's pressure can be far slower, and a surface far faster. The rates aren't checked against measurements, and an error of 10 kJ/mol changes one 8-fold at 300 °C. The methods share their entropies, whose error can be tenfold too, and isn't in the spread.", "200 °C": {"log10_of_the_rate_per_s": {"ωB97M-V": -35.1, "PBE0-D3(BJ)": -30.9, "r²SCAN-D4": -28.9, "ωB97M(2)": -33.3, "CCSD(T)": -34.2}, "spread_across_methods_in_powers_of_ten": 6.2, "in_ωB97M-V": {"set_by": "the products' parting", "ΔH_kJ_per_mol": 492, "log10_of_the_prefactor_of_exp(−ΔH/RT)_per_s": 19.1}}, "300 °C": {"log10_of_the_rate_per_s": {"ωB97M-V": -25.6, "PBE0-D3(BJ)": -22.1, "r²SCAN-D4": -20.5, "ωB97M(2)": -24.1, "CCSD(T)": -24.8}, "spread_across_methods_in_powers_of_ten": 5.1, "in_ωB97M-V": {"set_by": "the products' parting", "ΔH_kJ_per_mol": 490, "log10_of_the_prefactor_of_exp(−ΔH/RT)_per_s": 19.1}}, "400 °C": {"log10_of_the_rate_per_s": {"ωB97M-V": -18.9, "PBE0-D3(BJ)": -15.9, "r²SCAN-D4": -14.6, "ωB97M(2)": -17.6, "CCSD(T)": -18.3}, "spread_across_methods_in_powers_of_ten": 4.4, "in_ωB97M-V": {"set_by": "the products' parting", "ΔH_kJ_per_mol": 489, "log10_of_the_prefactor_of_exp(−ΔH/RT)_per_s": 19.0}}}, "species": [{"species": "Fe(OAc)2", "name": "bis(acetato)iron", "formula": "C4H6FeO4", "spin": "quintet", "⟨S²⟩_in_ωB97M-V": 6.007, "spins_tried": ["singlet", "triplet", "quintet"], "electronic_energies_of_other_low_spins_over_this_one_kJ_per_mol": {"triplet": {"ωB97M-V": 42.6, "PBE0-D3(BJ)": 60.2, "r²SCAN-D4": 27.0, "ωB97M(2)": 20.7}}, "starts_relaxed": {"by the learned potential": 46, "by DFT, until clearly higher": 3}, "in_PBE0-D3(BJ)": {"bonds_to_the_centre": [{"ligand": "OAc", "count": 2, "binds": "by 2 of its 2 possible donor atoms", "distances_Å": {"Fe–O": [2.051, 2.052]}, "sum_of_those_bonds'_orders": 0.55, "ligand's_intrinsic_charge_e": -0.68}], "angles_degrees": {"O–Fe–O": [64, 136]}, "centre's_charge_e": {"intrinsic": 1.36, "Bader": 1.44}, "centre's_intrinsic_spin_population": 3.78, "dipole_moment_D": 0.1, "highest_filled_level_eV": -6.53, "orbital_gap_eV": 4.71, "zero_point_energy_kJ_per_mol": 268.5, "entropy_at_298_K_J_per_mol_K": 444, "strongest_harmonic_infrared_bands_[cm⁻¹,km/mol]": [[401, 170], [714, 190], [1448, 138], [1526, 609], [1580, 585]], "atoms_Å": "Fe 0.000 0.000 0.000; O 1.721 0.692 -0.877; C 1.115 0.711 -1.989; C 1.818 1.124 -3.237; O -0.098 0.348 -2.019; H 2.639 1.800 -3.007; H 1.118 1.577 -3.935; H 2.232 0.229 -3.706; O -1.129 0.496 1.638; C -1.111 -0.722 1.988; C -1.781 -1.163 3.245; O -0.492 -1.548 1.255; H -2.009 -2.225 3.206; H -2.678 -0.572 3.421; H -1.095 -0.984 4.076"}}, {"species": "Fe(OAc)", "name": "(acetato)iron", "formula": "C2H3FeO2", "spin": "sextet", "⟨S²⟩_in_ωB97M-V": 8.756, "spins_tried": ["doublet", "quartet", "sextet"], "electronic_energies_of_other_low_spins_over_this_one_kJ_per_mol": {"broken-symmetry quartet (a mixture of spins, with ⟨S²⟩ = 4.08 in ωB97M-V)": {"ωB97M-V": 9.5, "PBE0-D3(BJ)": 43.0, "r²SCAN-D4": 38.2, "ωB97M(2)": 26.6}}, "starts_relaxed": {"by the learned potential": 58, "by DFT, until clearly higher": 15}, "in_PBE0-D3(BJ)": {"bonds_to_the_centre": [{"ligand": "OAc", "count": 1, "binds": "by 2 of its 2 possible donor atoms", "distances_Å": {"Fe–O": [2.06, 2.061]}, "sum_of_those_bonds'_orders": 0.54, "ligand's_intrinsic_charge_e": -0.74}], "angles_degrees": {"O–Fe–O": [64]}, "centre's_charge_e": {"intrinsic": 0.74, "Bader": 0.72}, "centre's_intrinsic_spin_population": 4.74, "dipole_moment_D": 1.46, "highest_filled_level_eV": -5.24, "orbital_gap_eV": 3.03, "zero_point_energy_kJ_per_mol": 133.4, "entropy_at_298_K_J_per_mol_K": 338, "strongest_harmonic_infrared_bands_[cm⁻¹,km/mol]": [[339, 64], [709, 94], [1445, 59], [1524, 302], [1564, 162]], "atoms_Å": "Fe 0.000 0.000 0.000; O -1.793 0.953 0.353; C -2.355 0.124 -0.423; C -3.814 0.221 -0.715; O -1.646 -0.777 -0.965; H -3.940 0.849 -1.600; H -4.338 0.691 0.114; H -4.223 -0.762 -0.936"}}, {"species": "OAc", "name": "the neutral radical of the acetato ligand", "formula": "C2H3O2", "smiles": "CC([O])=O", "spin": "doublet", "⟨S²⟩_in_ωB97M-V": 0.757}], "notes_on_the_results": {"doubts": ["In ωB97M-V the broken-symmetry quartet (a mixture of spins, with ⟨S²⟩ = 4.08 in ωB97M-V) of Fe(OAc) is only 10 kJ/mol higher, which is too little to be sure of its spin.", "The DFT code warned of Fe(OAc)2 in CCSD(T) (other roots), so that method's value is less sure.", "The DFT code warned of OAc in CCSD(T) (other roots, reference not lowest), so that method's value is less sure."]}, "run_times": ["search over shapes, conformers and spins, with the learned potential OrbMol-v2, 3 runs (7 to 15 atoms): 19 to 104 s each on 4 vCPUs (AMD EPYC, Intel Xeon).", "PBE0-D3(BJ) relaxations and vibrations, in the DFT code (15 atoms): 1,557 s on 8 vCPUs (AMD EPYC).", "single points in four functionals, with PBE0's charges and bond orders, in the DFT code, 2 runs (15 atoms): 510 to 537 s each on 8 vCPUs (AMD EPYC).", "PBE0-D3(BJ) relaxations and vibrations, in the DFT code, 2 runs (7 to 8 atoms): 73 to 3,108 s each on 4 vCPUs (AMD EPYC).", "single points in four functionals, with PBE0's charges and bond orders, in the DFT code, 3 runs (7 to 8 atoms): 21 to 405 s each on 4 vCPUs (AMD EPYC).", "CCSD(T) in a triple-zeta basis, and MP2 in a quadruple-zeta one, in the DFT code, in which at least one calculation stopped for want of memory (15 atoms): 678 s on 16 vCPUs (AMD EPYC).", "CCSD(T) in a triple-zeta basis, and MP2 in a quadruple-zeta one, in the DFT code (15 atoms): 2,699 s on 32 vCPUs (AMD EPYC).", "CCSD(T) in a triple-zeta basis, and MP2 in a quadruple-zeta one, in the DFT code, 3 runs (7 to 8 atoms): 58 to 802 s each on 8 vCPUs (AMD EPYC, Intel Xeon).", "PBE0-D3(BJ) single points of the two unrelaxed fragments, in the DFT code (8 atoms): 22 s on 4 vCPUs (AMD EPYC)."]}